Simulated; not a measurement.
{"formula": "K2HgBrCl3", "space_group": "R-3m", "property": "Bader charges", "method": {"name": "r²SCAN+rVV10, with Bader's analysis of the density", "program": "our DFT code", "known_error": "In our tests on over 100 crystals, our DFT code's and VASP's mean charges of an element differed by 0.01 e in the median, and by about 0.3 e at most, in perchlorates, where our DFT code's match a calculation with all the electrons."}, "notes": ["A Bader charge is not an oxidation state: in a salt it's usually smaller, and in an alloy it also counts how the atoms share the space.", "Our own script averages the atoms' charges, and gives any maximum of the density on a bond between two like atoms of a non-metal or metalloid to those atoms.", "The values leave out spin–orbit coupling.", "The remaining notes are on the crystal's structure and ground state.", "The gap of a halide in r²SCAN+rVV10 is typically 25 to 35% too narrow, by our tests.", "With spin–orbit coupling a gap in r²SCAN+rVV10 is usually too narrow, so it needn't be nearer the real one than the gap without."], "values": {"mean_charges_e": {"K": 0.85, "Hg": 0.89, "Br": -0.6, "Cl": -0.66}, "mean_basin_volumes_Å3": {"K": 21.2, "Hg": 25.5, "Br": 44.1, "Cl": 37.8}}, "structure": {"cell": {"a": 8.505, "c": 21.884}, "sites": [["K", "3a", 0, 0, 0], ["K", "9d", 0.5, 0, 0.5], ["Hg", "6c", 0, 0, 0.3814], ["Br", "6c", 0, 0, 0.2612], ["Cl", "18h", 0.163, 0.837, 0.582]], "relaxed_in": "r²SCAN+rVV10", "starting_structure": "a calculated one from the Alexandria database"}, "ground_state": {"method": "r²SCAN+rVV10", "program": "our DFT code", "energy_above_hull_meV_per_atom": 74, "magnetic_order": "none"}, "run_times": {"this_property": ["Our DFT code, r²SCAN+rVV10 single point with Bader charges (14 atoms, 108 k-points): 31 s on 4 vCPUs (Intel Xeon)."]}}